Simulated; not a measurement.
{"material": "amorphous C₇₃H₂₇ at 2.521 g/cm³", "family": "covalent amorphous films", "design": {"base": "C", "second": "H", "second_percent": 27, "third": null, "third_percent": 0, "fourth": null, "fourth_percent": 0, "packing": 88}, "nominal_atomic_percent": {"C": 73.0, "H": 27.0}, "method": "Learned potentials (NEPs) cooled 6 melts of about 126 atoms (starting temperature 4000 K) at 35 to 560 K/ps, at the design's density. Of several coolings of each, the amorphous one of lowest energy was annealed by the learned potential PET-MAD. The amorphous ones were 5 from NEP89. r²SCAN+rVV10 then relaxed each glass's atoms at 0 K. Springs hindered gas molecules from forming while it was hot, and where there is Si they also hinder any O from bonding to C or H. The density is an input. So fast a quench leaves far more dangling bonds than a real film has, and the composition may really crystallise or unmix. VASP then calculated the cells in r²SCAN+rVV10 at one k-point, without spin. A learned potential proposes how the ions follow a strain or a field, and directions in which it slides are pinned. That can leave one cell's modulus a fifth too high. The moduli are Voigt's averages, an upper bound. Neighbours are counted within 0.4 Å of the sum of their covalent radii but not across four-membered rings, and their means are over the atoms other than hydrogen. The mean bond length averages each kind of bond's median, and leaves out bonds to hydrogen. The formation energy is from the elements' crystals and molecules, with no correction. The electrons' responses are plain r²SCAN's. The spectrum is of independent electrons on a finer mesh, with the empty bands raised by HSE06's shift. The index is at 633 nm, from ε∞ in a finite field, with that spectrum's dispersion.", "check_against_measurements": {"summary": "Against measurements on deposited films, at their measured densities, this method's mean error, and its root-mean-square error in a change, were: Young's modulus 15% high and 31% (9 cases, and 4 with no value); index 31% high and 76% (10 cases, and 7 with no value); dielectric constant κ 4% low and 23% (13 cases, and 1 with no value). Over amorphous materials of all sorts, they were 1% high and 2% for 50 bond lengths, and 1% high and 13% for 53 coordination numbers. The index did no better than predicting no change. No formation energy or thermal conductivity was compared.", "properties": {"Young's modulus": {"bar": "missed, with an error in a change of 31%, against a bar of 22% and 143% for predicting no change", "least_change_taken_as_resolved": "37%"}, "dielectric constant κ": {"bar": "missed, with an error in a change of 23%, against a bar of 15% and 40% for predicting no change", "least_change_taken_as_resolved": "27%"}, "mean bond length": {"bar": "missed, with an error in a change of 2.7% among films, against a bar of 2% and 22% for predicting no change", "least_change_taken_as_resolved": "4%"}, "mean coordination number": {"bar": "missed, with an error in a change of 13% (15% among films), against a bar of 10% and 69% for predicting no change", "least_change_taken_as_resolved": "17%"}}, "failed": {"refractive index": "an error in a change of 76%, against a bar of 3.5% and 18% for predicting no change"}}, "caution": "Some of these results are doubtful; see the notes after them.", "density_g_per_cm3": {"mean": 2.521, "standard_error": 0.0, "cells": 5}, "youngs_modulus_gpa": {"mean": 393.07, "standard_error": 7.087, "cells": 4}, "mean_coordination": {"mean": 3.547, "standard_error": 0.019, "cells": 5}, "mean_bond_length_angstrom": {"mean": 1.495, "standard_error": 0.004, "cells": 5}, "formation_energy_ev_per_atom": {"mean": 0.37, "standard_error": 0.011, "cells": 5}, "pressure_gpa": {"mean": 15.84, "standard_error": 0.869, "cells": 5}, "neighbours": {"C": {"C": {"number": 3.176, "median_distance_angstrom": 1.495}, "H": {"number": 0.37, "median_distance_angstrom": 1.082}}, "H": {"C": {"number": 1.0, "median_distance_angstrom": 1.082}}}, "notes_on_the_results": {"remarks": ["1 of the 6 melts ended with crystallites or stacked layers, and is left out.", "Cell 1 gave no response to a field. Its gap in r²SCAN is under 0.25 eV, which is too narrow for a finite field.", "Cell 1 gave no elastic constants. The learned potential, which proposes the ions' moves, kept sliding into other minima.", "Cell 3 gave no response to a field. Its gap in r²SCAN is under 0.25 eV, which is too narrow for a finite field.", "Cell 4 gave no response to a field. Its gap in r²SCAN is under 0.25 eV, which is too narrow for a finite field.", "HSE06's highest filled and lowest empty levels at Γ, which may be a defect's, lie 0.35, 0.28, 0.65 eV apart in the cells. It puts the six levels on each side of the gap 0.64 eV further apart, on average, than r²SCAN does."]}, "run_times": ["melt and quenches on learned NEPs in LAMMPS, and an anneal on PET-MAD-S 1.6, 6 runs (125 to 126 atoms): 5,678 to 8,336 s each on 4 vCPUs (AMD EPYC).", "r²SCAN+rVV10 relaxation in VASP, 5 runs (125 to 126 atoms): 328 to 1,178 s each on 16 vCPUs (AMD EPYC, Intel Xeon).", "a step, with no result, 3 runs: 57 to 75 s each on 16 vCPUs (AMD EPYC).", "r²SCAN+rVV10 elastic constants in VASP, with no result: 549 s on 16 vCPUs (AMD EPYC).", "HSE06 levels in VASP, 3 runs (125 to 126 atoms): 82 to 449 s each on 16 vCPUs (AMD EPYC).", "r²SCAN optical spectrum in VASP, 3 runs (125 to 126 atoms): 252 to 403 s each on 16 vCPUs (AMD EPYC, Intel Xeon).", "r²SCAN+rVV10 elastic constants in VASP, 4 runs (126 atoms): 760 to 1,132 s each on 16 vCPUs (AMD EPYC)."]}